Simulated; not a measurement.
{"formula": "Th2U2N7", "space_group": "Fd-3m", "property": "orbital make-up of the electronic states", "method": {"name": "r²SCAN, with Löwdin's projections of the states", "program": "our DFT code", "known_error": "In our tests on 61 crystals, our DFT code and VASP agreed within 0.05 eV on a centre and 1 point on a share nine times in ten, but another choice of orbitals often changes a share by 10 to 60% of itself, and typically moves a centre by 0.1 eV, or by 0.3 for an early metal's d and 0.7 for a metal's p."}, "notes": ["Our DFT code projects the states on free atoms' orbitals, made orthogonal by Löwdin's method, and our own script averages over energy, so counts and shares are approximate.", "A shell's centre is the mean energy of the middle 80% of its filled states, over all its element's atoms, and its marks are the means around their 10% and 90% points. Its count includes its share of the bonds, so a formally empty shell has one too.", "What a shell has below the lowest energy that is counted, as in the 2s bands of N, O and F, is left out, so its count can be short.", "Energies are from the Fermi level, and states are counted down to −12 eV. A shell may have gaps between its marks, so its centre is a mean and needn't be a level. Weight in a distant band can pull a mark far out, and the centre too.", "In reality the 5f states of U are much changed by spin–orbit coupling and by correlation, which are left out, so their figures are only a rough guide.", "Densities of states are of both spins, and are converged to about 5%, except beside narrow peaks and in dips. Those at the Fermi level are averaged over about 0.1 eV, so beside a steep edge they take in its tail.", "The rest of the states lies in shells that aren't named, such as most elements' outer s, or in no orbital, as between the atoms. Most metals' empty p shells aren't projected on, so their neighbours' counts and shares take in part of that weight.", "The d shells of Th and U are wide enough to take in part of the neighbours' states, so their weight in the filled states and at the Fermi level can be too high.", "The f shell of Th is empty in the free atom, so its count is mixed in from other states, and its weight in the filled states and at the Fermi level depends much on the projection.", "These states are calculated without spin–orbit coupling, which would split Th 5f and Th 6d.", "The remaining notes are on the crystal's structure and ground state.", "In our tests against measurement, r²SCAN bound U₂N₃ too strongly, by 0.12 to 0.15 eV per atom, though it had UN's formation energy right."], "values": {"filled_shells": {"Th 6d": {"electrons_per_atom": 1.7, "centre_eV": -2.58, "lower_mark_eV": -7.1, "upper_mark_eV": -1.0}, "Th 5f": {"electrons_per_atom": 0.6, "centre_eV": -1.32, "lower_mark_eV": -4.8, "upper_mark_eV": -0.4}, "U 6d": {"electrons_per_atom": 1.9, "centre_eV": -3.17, "lower_mark_eV": -6.5, "upper_mark_eV": -1.7}, "U 5f": {"electrons_per_atom": 2.7, "centre_eV": -1.49, "lower_mark_eV": -3.8, "upper_mark_eV": -0.4}, "N 2p": {"electrons_per_atom": 3.7, "centre_eV": -2.05, "lower_mark_eV": -3.7, "upper_mark_eV": -0.5}}, "states_at_the_fermi_level_per_eV_per_atom": 0.57, "mean_states_per_eV_per_atom_in_ranges_from_the_fermi_level": {"−1.5 to 0 eV": 0.84, "−0.3 to 0 eV": 0.42, "0 to 0.3 eV": 0.3, "0 to 1.5 eV": 0.06}, "shares_at_the_fermi_level_percent": {"N 2p": 69, "U 5f": 15, "Th 5f": 8, "Th 6d": 2, "the rest": 6}, "states_at_the_fermi_level_per_eV_per_atom_of_its_element": {"Th 6d": 0.05, "Th 5f": 0.26, "U 6d": 0.014, "U 5f": 0.46, "N 2p": 0.62}}, "structure": {"origin_choice": 2, "cell": {"a": 10.947}, "sites": [["Th", "16c", 0, 0, 0], ["U", "16d", 0.5, 0.5, 0.5], ["N", "8a", 0.125, 0.125, 0.125], ["N", "48f", 0.4133, 0.125, 0.125]], "relaxed_in": "r²SCAN", "starting_structure": "a calculated one from the Alexandria database"}, "ground_state": {"method": "r²SCAN", "program": "our DFT code", "energy_above_hull_meV_per_atom": 24, "magnetic_order": "none"}, "notes_on_the_results": {"notes": ["Within 1.5 eV of the Fermi level the density of states, per eV and atom and averaged over about 0.1 eV, is highest (1.37) at −0.50 eV. It stays above half of that from −0.83 to −0.33 eV. Unaveraged, it is under 0.002, as in a gap or a very light band, from about +0.17 to +1.47 eV.", "The remaining notes are on the crystal's structure and ground state.", "The ground state's Fermi level lies about 0.1 eV below a gap of about 1.4 eV, with 2 holes between them for every 22 atoms. DFT can miss strong correlation in the 5f bands of uranium, so the real states at the Fermi level may be quite different.", "Spin–orbit coupling takes the ground state's density of states at the Fermi level from 0.57 to 0.44 per eV per atom."]}, "run_times": {"this_property": ["Our DFT code, r²SCAN single point with density of states (22 atoms, 6×6×6 k-mesh, 11×11×11 k-mesh for the density of states): 37 s on 16 vCPUs (Intel Xeon)."]}}